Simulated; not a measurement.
{"formula": "HfPd5Al4", "space_group": "P4/mmm", "property": "magnetic moments under pressure", "method": {"name": "r²SCAN, from cells of slightly less and more volume with the shape and atoms relaxed, at 0 K", "program": "dft", "known_error": "In our tests of r²SCAN on three strongly magnetic metals, the net moment's fall with pressure was within 12% of the measured one in two of them, but three times too small in YFe₂, and in 29 crystals whose d ln m/d ln V was 1 or more, another meta-GGA found no magnetic order in half, and typically differed by a factor of two in the rest."}, "notes": ["The values leave out spin–orbit coupling."], "caution": "The crystal's structure or ground state is in some doubt; see the notes after the results.", "structure": {"cell": {"a": 3.04, "c": 16.139}, "sites": [["Hf", "1a", 0, 0, 0], ["Pd", "1d", 0.5, 0.5, 0.5], ["Pd", "2h", 0.5, 0.5, 0.1222], ["Pd", "2h", 0.5, 0.5, 0.3094], ["Al", "2g", 0, 0, 0.2136], ["Al", "2g", 0, 0, 0.4051]], "relaxed_in": "r²SCAN", "starting_structure": "a calculated one from the Alexandria database"}, "values": {"log_moment_slope_with_log_volume": 3.02, "hydrostatic_bulk_modulus_GPa": 166}, "ground_state": {"method": "r²SCAN", "program": "dft", "energy_above_hull_meV_per_atom": 50, "magnetic_order": "antiferromagnetic", "kind_of_order_is_decided_in_this_method": false}, "notes_on_the_results": {"notes": ["With 2% less and more volume (steps of 0.02 in ln V), and the shape and atoms relaxed, in the same magnetic order, the pressure changes by +3.46 and −3.17 GPa, which is a bulk modulus of 166 GPa. Each 1% of volume changes a by 0.38% and c by 0.25%.", "The integral of the spin density's size, which is 0.05 μB per atom, changes by −7.13% when squeezed and by +4.93% when stretched, so d ln m/d ln V is 3.02.", "The remaining notes are on the crystal's structure and ground state.", "The magnetic order is undecided, since the lowest states are too close to rank with confidence. DFT often gives a metal weak moments that the real one lacks, so this one's may not be real."]}, "run_times": {"this_property": ["r²SCAN relaxation in a fixed cell, 5 runs (20 atoms, 288 k-points, spin-polarised, 3 steps): 45 to 79 s each on 16 vCPUs (AMD EPYC), summing to 4.6 min."]}}